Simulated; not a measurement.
{"formula": "FeTiRuO6", "space_group": "P-31c", "property": "a calculation that gave no result", "of": {"calculation": "magnetocrystalline anisotropy", "settings": {"functional": "r2SCAN", "self-consistent": false}}, "method": {"name": "magnetocrystalline anisotropy, for the crystal as relaxed in r²SCAN+U (U = 2.5 eV on Fe and 1.4 eV on Ti)", "program": "dft"}, "notes": ["The remaining notes are on the crystal's structure and ground state.", "r²SCAN+U can choose the wrong magnetic order, or give one to a crystal that really has none."], "caution": "The crystal's structure or ground state is in some doubt; see the notes after the results.", "structure": {"cell": {"a": 4.961, "c": 8.775}, "sites": [["Fe", "2b", 0, 0, 0], ["Ti", "2c", "1/3", "2/3", 0.25], ["Ru", "2d", "2/3", "1/3", 0.25], ["O", "12i", -0.0012, 0.3397, 0.1294]], "relaxed_in": "r²SCAN+U (U = 2.5 eV on Fe and 1.4 eV on Ti)", "starting_structure": "a calculated one from the Alexandria database"}, "ground_state": {"method": "r²SCAN+U", "program": "dft", "energy_above_hull_meV_per_atom": 46, "magnetic_order": "ferrimagnetic"}, "notes_on_the_results": {"notes": ["The anisotropy is not settled, since the spins' response to spin–orbit coupling comes out unstable. An unstable response may be the method's fault, or the calculated collinear order may be no minimum.", "The remaining notes are on the crystal's structure and ground state.", "The crystal has moments on Ru, which has no U, and in our tests on such compounds the gap in r²SCAN+U was typically a third of HSE06's.", "The ground state leaves out spin–orbit coupling, which is strong on Ru, and can change or remove the moments, and with them the order and any gap."]}, "run_times": {"this_calculation": ["r²SCAN single point with force-theorem magnetic anisotropy, stopped by an error, 3 runs (18 atoms, 75 k-points, spin-polarised): 18 to 34 s each on 16 vCPUs (AMD EPYC), summing to 73 s."]}}